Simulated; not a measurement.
{"formula": "YbCd4O(BO3)3", "space_group": "Cm", "property": "magnetic ground state among collinear orders", "method": {"name": "r²SCAN", "program": "dft", "known_error": "On compounds of Ce, Yb and the actinides in our tests, it told rightly whether a magnet has a net moment or is an antiferromagnet in 29 of 41, and gave moments to 30 of 43 that have no magnetic order."}, "notes": ["The moments are spins alone, and a site's is that within a sphere whose radius is about 0.4 of its atom's shortest bond.", "A label such as O2 counts that element's sites, in the structure's order.", "The values with spin–orbit coupling rest on a further run, with no atom moved and the spins started along c. All the others leave it out.", "r²SCAN binds trivalent Yb too weakly, by about 0.6 eV for each Yb atom beyond its usual error, and divalent YbCl₂ by 0.4, in our tests against measurement. It also puts Yb's filled 4f levels too high, which narrows the gap of a compound of divalent Yb or closes it.", "Beside the open 4f shell of trivalent Ce, Eu or Yb, the gap in r²SCAN usually opens at the 4f levels, and was 4 to 8 times too narrow in our tests on five oxides."], "caution": "Some of these results are doubtful; see the notes after them.", "values": {"magnetic_order": "ferromagnetic", "kind_of_order_is_decided_in_this_method": false, "net_moment_μB_per_formula_unit": 1.0, "magnetisation_T": 0.055, "site_moments_μB": {"Yb": 0.93, "O2": 0.03}, "with_spin_orbit": {"sizes_of_spin_moments_μB": {"Yb": 0.85}, "net_spin_moment_μB_per_formula_unit": 0.91}, "without_it_on_the_same_k_points": {"sizes_of_spin_moments_μB": {"Yb": 0.93}, "net_spin_moment_μB_per_formula_unit": 1.0}, "list_of_orders": [{"order": "spins opposed in none of the Yb–Yb pairs at 3.46 Å, none at 7.91 Å and all at 8.81 Å", "energy_meV_per_magnetic_atom": 0.0}, {"order": "parallel spins", "energy_meV_per_magnetic_atom": 0}, {"order": "spins opposed in none of the Yb–Yb pairs at 3.46 Å, all at 7.91 Å and half at 8.81 Å", "energy_meV_per_magnetic_atom": 0.1}, {"order": "spins opposed in half of the Yb–Yb pairs at 3.46 Å, all at 7.91 Å and half at 8.81 Å", "energy_meV_per_magnetic_atom": 0.5}, {"order": "spins opposed in all of the Yb–Yb pairs at 3.46 Å, all at 7.91 Å and half at 8.81 Å", "energy_meV_per_magnetic_atom": 0.6}]}, "structure": {"cell": {"a": 7.906, "b": 15.739, "c": 3.457, "beta": 99.87}, "sites": [["Yb", "2a", 0.0018, 0, -0.0031], ["Cd", "4b", 0.14, 0.3886, 0.3328], ["Cd", "4b", 0.2597, 0.1842, 0.6303], ["B", "2a", 0.3664, 0, 0.7036], ["B", "4b", 0.4497, 0.3046, 0.083], ["O", "2a", 0.1915, 0, 0.5821], ["O", "2a", 0.8273, 0, 0.4238], ["O", "4b", 0.0851, 0.14, 0.0646], ["O", "4b", 0.2875, 0.3236, 0.8879], ["O", "4b", 0.4531, 0.0761, 0.7637], ["O", "4b", 0.4759, 0.2328, 0.3088]], "relaxed_in": "r²SCAN", "starting_structure": "a measured one from the Crystallography Open Database"}, "ground_state": {"method": "r²SCAN", "program": "dft", "energy_above_hull_meV_per_atom": 5}, "notes_on_the_results": {"notes": ["By their coarse meshes of k-points, the list's energies can be several meV off.", "The magnetic order is undecided, since the lowest states are too close to rank with confidence. One of them has opposed spins and no net moment, and the values are for another.", "This is the lowest state found from eight collinear starts. The list's distances and energies, per Yb, are from rougher runs with fewer k-points, on the structure relaxed from parallel spins. With the full k-points, and relaxed only where that promised a gain, the best other state lies within 0.1 meV per Yb of it. The list leaves out further states, from +1.3 up."]}}